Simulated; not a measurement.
{"formula": "MoS2", "space_group": "P6_3/mmc", "property": "a dopant's or impurity's charge states, levels and formation energy", "of": {"defect": "interstitial Mg"}, "series": ["Guests between the atoms in MoS2 (P6_3/mmc)", "Mg between the atoms in different crystals"], "results": {"r²SCAN+rVV10": {"method": {"name": "r²SCAN+rVV10 supercell at one k-point, searched from several starting structures in PBEsol, corrected for its size, and set against HSE06's band edges, with the energies of the states that are stable or nearly so from a larger supercell of 114 atoms at four k-points", "program": "VASP 6.6.1 for the supercells and the alignment of the band edges, and our DFT code for the host's permittivities, gap in HSE06 and competing phases, with our own scripts for the search, the relaxations and the size correction", "known_error": "As it's run here, against 10 measured levels of interstitials (all in Si or Ge), this method was 0.08 eV off on average, or 7% of the gap (18% at worst), where guessing mid-gap is 27% off. Any that it didn't find in the gap (2) count as at its edge. That passed our mark. The tests of the method as it's run here weren't blind: the calculation, and our rules for which values count, were refined after results on those cases had been seen, though nothing was fitted to them. Formation energies were checked only for 8 interstitial 3d metals in Si, and were 0.43 eV (16%) from measured ones on average, and mostly too low.", "formation_energies": "They are VASP's, all lowered by 0.02 eV, which is our DFT code's difference from it on single points at a charge of +2, each with its own elements. That is because VASP's PAW files here are lighter."}, "values": {"host_band_gap_in_HSE06_eV": 1.48, "stable_charges": [2, 1, 0], "further_charges_may_be_stable": true, "transition_levels": [{"charges": "+2/+1", "above_valence_band_eV": 1.11, "below_conduction_band_eV": 0.37}, {"charges": "+1/0", "above_valence_band_eV": 1.37, "below_conduction_band_eV": 0.11, "kind": "probably a shallow donor"}], "formation_energy_with_fermi_level_at_valence_band_top_eV": {"+2": 0.27, "+1": 1.38, "0": 2.74}, "formation_energy_with_fermi_level_in_mid_gap_eV": 1.75, "growth_for_these_energies": {"favours_the_defect": "most", "chemical_potentials_from_elements_at_0_K_eV": {"Mg": -1.94}, "in_equilibrium_with": ["solid MgMo₃S₄ from the Materials Project", "solid MgS from the Materials Project"]}, "unpaired_electrons": {"+2": 0, "+1": 1, "0": 0}}, "bader_charges": {"method": "Bader's partition of r²SCAN+rVV10's density in our DFT code, on VASP's structures and spins, in units of e. They are usually much smaller than formal charges.", "by_the_cell's_charge": {"+2": {"guest": 1.71, "nearest_neighbours": [{"element": "S", "count": 6, "mean_charge": -0.85, "in_the_perfect_crystal": -0.66}]}, "+1": {"guest": 1.67, "nearest_neighbours": [{"element": "S", "count": 6, "mean_charge": -0.87, "in_the_perfect_crystal": -0.66}]}, "0": {"guest": 1.65, "nearest_neighbours": [{"element": "S", "count": 6, "mean_charge": -0.88, "in_the_perfect_crystal": -0.66}]}}}, "second_code": {"method": "Our DFT code repeated the stable states in r²SCAN+rVV10 as single points on VASP's structures and spins, with its own PAW files and its own energies of the elements. It then searched each for a lower electronic state, with the spin free and the atoms held. The structures, the band edges, any change in a larger supercell and any hydrogen-like estimate are taken from the first calculation, so those aren't checked.", "levels_above_valence_band": {"(+2/+1)": {"VASP_eV": 1.11, "dft_eV": 1.12, "difference_as_percent_of_the_gap": 0.9}, "(+1/0)": {"VASP_eV": 1.37, "dft_eV": 1.37, "difference_as_percent_of_the_gap": 0.5}}, "formation_energy_from_the_elements_in_mid_gap": {"VASP_eV": -0.17, "dft_eV": -0.19}, "search_by_charge": {"+2": "It found no state more than 0.05 eV lower.", "+1": "It found no state more than 0.05 eV lower.", "0": "It found no state more than 0.05 eV lower."}}}, "HSE06": {"method": {"name": "HSE06 supercell at one k-point, with the atoms relaxed from where r²SCAN+rVV10 left them after a search in PBEsol, and corrected for its size, with r²SCAN+rVV10's changes of energy in a larger supercell of 114 atoms at four k-points", "program": "Our DFT code, after the semilocal runs in VASP 6.6.1, with our own scripts for the search, the relaxations and the size correction", "known_error": "As it's run here, against 9 measured levels of interstitials (all in Si or Ge), this method was 0.13 eV off on average, or 12% of the gap (28% at worst), where guessing mid-gap is 26% off. Any that it didn't find in the gap (2) count as at its edge. That missed our pass mark, since it lacked over a fifth of the levels. It gave no value for 1 more. The tests of the method as it's run here weren't blind: the calculation, and our rules for which values count, were refined after results on those cases had been seen, though nothing was fitted to them."}, "values": {"host_band_gap_eV": 1.35, "stable_charges": [2, 1, 0], "further_charges_may_be_stable": true, "transition_levels": [{"charges": "+2/+1", "above_valence_band_eV": 0.97, "below_conduction_band_eV": 0.38, "doubt": "One of its states may have a widely spread carrier, so it is less sure"}, {"charges": "+1/0", "above_valence_band_eV": 1.16, "below_conduction_band_eV": 0.18, "doubt": "One of its states may have a widely spread carrier, so it is less sure"}]}}, "DD-RSH-CAM": {"method": {"name": "DD-RSH-CAM supercell at one k-point, with the atoms relaxed from where r²SCAN+rVV10 left them after a search in PBEsol, and corrected for its size, with r²SCAN+rVV10's changes of energy in a larger supercell of 114 atoms at four k-points", "program": "Our DFT code, after the semilocal runs in VASP 6.6.1, with our own scripts for the search, the relaxations and the size correction", "known_error": "As it's run here, against 9 measured levels of interstitials (all in Si or Ge), this method was 0.23 eV off on average, or 20% of the gap (54% at worst), and mostly too high, where guessing mid-gap is 26% off. Any that it didn't find in the gap (2) count as at its edge. That missed our pass mark, since it lacked over a fifth of the levels. It gave no value for 1 more. The tests of the method as it's run here weren't blind: the calculation, and our rules for which values count, were refined after results on those cases had been seen, though nothing was fitted to them."}, "values": {"host_band_gap_eV": 1.38, "stable_charges": [2, 1, 0], "further_charges_may_be_stable": true, "transition_levels": [{"charges": "+2/+1", "above_valence_band_eV": 0.92, "below_conduction_band_eV": 0.46, "doubt": "One of its states may have a widely spread carrier, so it is less sure"}, {"charges": "+1/0", "above_valence_band_eV": 1.19, "below_conduction_band_eV": 0.18, "doubt": "One of its states may have a widely spread carrier, so it is less sure"}]}}}, "formation_energy_from_the_elements_in_mid_gap": {"about": "The guest comes from its element at 0 K, and any atom that it replaces returns to its own, so no compound limits their chemical potentials. The Fermi level is in the middle of HSE06's gap, and each method has its own lowest charge there. The elements have r²SCAN's structures and magnetic orders in each method, but for weak moments and moves worth under 0.05 eV, and any change that r²SCAN found in a larger supercell is added in each. Unless it's noted otherwise, the r²SCAN and rev-vdW-DF2 values are VASP's, shifted by our DFT code's difference from it on single points in r²SCAN. The HSE06 value comes from the same code and supercells as its levels, with no dispersion forces. The rev-vdW-DF2 value comes from single points in VASP on r²SCAN's structures and spins, at each charge within 0.5 eV of the lowest in r²SCAN. HSE06's and rev-vdW-DF2's formation energies haven't been checked against measurements.", "r²SCAN+rVV10": {"program": "VASP, shifted towards our DFT code", "charge": 2, "energy_eV": -0.19}, "HSE06": {"program": "our DFT code", "charge": 2, "energy_eV": 0.04, "by_charge_with_fermi_level_at_valence_band_top_eV": {"+2": -1.31, "+1": -0.34, "0": 0.83}}, "rev-vdW-DF2": {"program": "VASP, shifted towards our DFT code", "charge": 2, "energy_eV": 0.07}, "agreement": {"on_the_sign": "too near zero to tell", "spread_eV": 0.26}}, "explaining_quantities": {"about": "These are for the first supercell, and the charges that came out stable, except those whose energy is only an estimate. Each functional relaxes from the last one's structure, and stops once it's predicted to gain under 8 meV more (16 in r²SCAN, after its first step), so distances may be a few hundredths of an Å off its own minimum, or still the last one's. One k-point can split bonds that should be equal, by as much as 6% for a soft centre in a narrow gap, and so a splitting of that size doesn't show a real distortion. A guest's move off its site may be false too. Orbitals are Kohn–Sham ones at the supercell's one k-point, which misses the band edges, and count from that functional's own valence-band top with no correction for the cell's charge, so they aren't transition levels. The nearest atoms needn't all be bonded.", "host_band_edges_on_r²SCAN+rVV10's_structure_with_the_mean_potentials_aligned": {"r²SCAN+rVV10": {"valence_band_top_eV": 0.0, "conduction_band_bottom_eV": 1.02}, "HSE06": {"valence_band_top_eV": -0.29, "conduction_band_bottom_eV": 1.19}}, "host_static_permittivity_in_r²SCAN_principal_values": [5.8, 14.8, 14.8], "r²SCAN+rVV10": {"moments_and_shares": "within VASP's atomic spheres", "by_charge": {"+2": {"no_atom_moved_in_this_functional": true, "nearest_atoms_Å": {"S": [2.48, 2.48, 2.49, 2.49, 2.49, 2.49]}, "largest_move_of_a_host_atom_Å": 0.11, "the_cell's_moment_μB": 0, "highest_filled_orbital": {"eV": -0.31, "percent_on_the_guest": 0}, "lowest_empty_orbital": {"eV": 1.09, "percent_on_the_guest": 4}}, "+1": {"no_atom_moved_in_this_functional": true, "nearest_atoms_Å": {"S": [2.47, 2.48, 2.48, 2.48, 2.49, 2.49]}, "largest_move_of_a_host_atom_Å": 0.11, "the_cell's_moment_μB": 1, "moment_on_the_guest_μB": 0.04, "highest_filled_orbital": {"eV": 1.0, "percent_on_the_guest": 4}, "lowest_empty_orbital": {"eV": 1.13, "percent_on_the_guest": 4}}, "0": {"nearest_atoms_Å": {"S": [2.46, 2.46, 2.47, 2.47, 2.48, 2.48]}, "largest_move_of_a_host_atom_Å": 0.1, "the_cell's_moment_μB": 0, "highest_filled_orbital": {"eV": 1.03, "percent_on_the_guest": 4}, "lowest_empty_orbital": {"eV": 1.23, "percent_on_the_guest": 0}}}}, "HSE06": {"moments_and_shares": "Hirshfeld's and Voronoi's, in our DFT code", "by_charge": {"+2": {"nearest_atoms_Å": {"S": [2.48, 2.49, 2.49, 2.49, 2.49, 2.49]}, "largest_move_of_a_host_atom_Å": 0.1, "the_cell's_moment_μB": 0, "highest_filled_orbital": {"eV": -0.35, "percent_on_the_guest": 0}, "lowest_empty_orbital": {"eV": 1.54, "percent_on_the_guest": 7}}, "+1": {"nearest_atoms_Å": {"S": [2.48, 2.48, 2.49, 2.49, 2.49, 2.49]}, "largest_move_of_a_host_atom_Å": 0.1, "the_cell's_moment_μB": 1, "moment_on_the_guest_μB": 0.06, "highest_filled_orbital": {"eV": 1.19, "percent_on_the_guest": 8}, "lowest_empty_orbital": {"eV": 1.58, "percent_on_the_guest": 7}}, "0": {"nearest_atoms_Å": {"S": [2.47, 2.47, 2.48, 2.48, 2.49, 2.49]}, "largest_move_of_a_host_atom_Å": 0.09, "the_cell's_moment_μB": 0, "highest_filled_orbital": {"eV": 0.96, "percent_on_the_guest": 3}, "lowest_empty_orbital": {"eV": 1.59, "percent_on_the_guest": 4}}}}, "DD-RSH-CAM": {"moments_and_shares": "Hirshfeld's and Voronoi's, in our DFT code", "by_charge": {"+2": {"nearest_atoms_Å": {"S": [2.48, 2.49, 2.49, 2.49, 2.49, 2.49]}, "largest_move_of_a_host_atom_Å": 0.1, "the_cell's_moment_μB": 0, "highest_filled_orbital": {"eV": -0.33, "percent_on_the_guest": 0}, "lowest_empty_orbital": {"eV": 1.53, "percent_on_the_guest": 8}}, "+1": {"nearest_atoms_Å": {"S": [2.48, 2.48, 2.49, 2.49, 2.49, 2.5]}, "largest_move_of_a_host_atom_Å": 0.1, "the_cell's_moment_μB": 1, "moment_on_the_guest_μB": 0.06, "highest_filled_orbital": {"eV": 1.1, "percent_on_the_guest": 8}, "lowest_empty_orbital": {"eV": 1.57, "percent_on_the_guest": 7}}, "0": {"nearest_atoms_Å": {"S": [2.47, 2.47, 2.48, 2.48, 2.49, 2.49]}, "largest_move_of_a_host_atom_Å": 0.1, "the_cell's_moment_μB": 0, "highest_filled_orbital": {"eV": 1.14, "percent_on_the_guest": 7}, "lowest_empty_orbital": {"eV": 1.7, "percent_on_the_guest": 1}}}}}, "structure": {"host": {"relaxed_in": "r²SCAN+rVV10", "relaxed_by": "our DFT code", "cell": {"a": 3.173, "c": 12.436}, "sites": [["Mo", "2c", "1/3", "2/3", 0.25], ["S", "4f", "1/3", "2/3", 0.6249]], "starting_structure": "a measured one from the Crystallography Open Database"}, "defect_in_r²SCAN+rVV10": {"supercell_vectors_Å": [[9.52, 0.0, 0.0], [4.76, 8.244, 0.0], [0.0, 0.0, 12.436]], "the_16_nearest_atoms_from_the_guest_by_charge_Å": {"+2": [["S", 0.01, -1.85, 1.66], ["S", -1.59, 0.94, 1.66], ["S", -1.6, -0.93, -1.66], ["S", 0.0, 1.85, -1.66], ["S", 1.61, -0.93, -1.66], ["S", 1.61, 0.94, 1.66], ["Mo", -1.59, -0.92, 3.2], ["Mo", 1.6, -0.92, 3.2], ["Mo", -1.59, 0.93, -3.2], ["Mo", 0.01, -1.84, -3.2], ["Mo", 0.0, 1.85, 3.2], ["Mo", 1.61, 0.92, -3.2], ["S", -3.17, -1.82, 1.63], ["S", -3.17, 1.83, -1.64], ["S", 3.18, -1.82, 1.63], ["S", 3.18, 1.83, -1.64]], "+1": [["S", 0.0, -1.84, 1.65], ["S", 0.0, 1.84, -1.66], ["S", -1.59, 0.93, 1.66], ["S", 1.6, -0.93, -1.66], ["S", -1.6, -0.93, -1.66], ["S", 1.61, 0.93, 1.66], ["Mo", -1.59, -0.92, 3.21], ["Mo", -1.59, 0.92, -3.21], ["Mo", 1.6, -0.92, 3.2], ["Mo", 0.01, -1.84, -3.21], ["Mo", 0.0, 1.85, 3.2], ["Mo", 1.6, 0.92, -3.21], ["S", -3.17, -1.83, 1.64], ["S", -3.17, 1.83, -1.64], ["S", 3.18, -1.83, 1.64], ["S", 0.0, -3.67, -1.64]], "0": [["S", 0.0, -1.83, 1.64], ["S", 0.01, 1.84, -1.64], ["S", -1.59, 0.93, 1.64], ["S", 1.6, -0.92, -1.65], ["S", -1.6, -0.93, -1.65], ["S", 1.61, 0.93, 1.65], ["Mo", 1.6, -0.91, 3.2], ["Mo", -1.59, 0.92, -3.2], ["Mo", -1.59, -0.92, 3.2], ["Mo", 0.0, 1.85, 3.2], ["Mo", 0.0, -1.84, -3.2], ["Mo", 1.6, 0.92, -3.2], ["S", -3.17, 1.83, -1.64], ["S", 3.18, -1.83, 1.63], ["S", -3.18, -1.83, 1.64], ["S", 0.0, -3.67, -1.63]]}}}, "notes": {"on all the methods": ["Charges from +2 to 0 were calculated, in a supercell of 54 atoms whose images lie 9.5 Å apart. There, at one mean-value k-point, away from Γ, VASP relaxed 29 defect structures with PBEsol, and then, with r²SCAN+rVV10, the best at each charge that the defect held. A relaxation stops, often at its first step in the second functional, once it is predicted to gain under 4 meV more in the first or 8 meV in the second (16 after its first step), and that gain is counted. One that runs out of steps may have up to 50 meV left. The size correction (after Kumagai and Oba) uses a static permittivity of 5.8 to 14.8 by axis. That correction takes the crystal as uniform, and served for the search's comparisons of sites, structures and spins in PBEsol and r²SCAN+rVV10, and for relaxation energies. For the formation energies and levels it was then replaced, in each functional and supercell, by a like correction for a Gaussian charge in a stack of dielectric slabs, one for each layer, with 0.7 Å of vacuum between them and the same overall permittivities. That includes a dipole across the nearest gap between layers, whose size was matched to the far atoms' potentials. None of the tests against measurements used the slabs. Of the structures in PBEsol, 20 began from random places, at charges of +2, +1 and 0. Where PBEsol left other forms near the best there, the lowest few were relaxed in r²SCAN+rVV10 too. That stage found no clearly lower state that is counted.", "Each layer's mean position in its plane was held, since in a supercell one defect can make whole layers slide, as it couldn't in a large crystal. No run was made at a negative charge, since the search stops where PBEsol shows no level of the defect's own for more electrons, so such a state isn't ruled out.", "Only its likeliest places and some random ones were calculated, so a lower one may have been missed.", "A guest that takes a host atom's site, and leaves that atom between the others, can count as this defect too, but the search often misses such forms. The values aren't compared with those of the two as separate defects, which may cost less.", "Only the nearest neighbours are listed, so longer bonds may be left out.", "Every value leaves out spin–orbit coupling, which in r²SCAN+rVV10 hardly changes the host's gap.", "The host was relaxed with its symmetry kept. On a coarser k-mesh that both codes took, VASP's gap with the supercell's PAW files differs from our DFT code's in HSE06 by +0.013 eV (+0.9%), and in DD-RSH-CAM by +0.011 eV (+0.7%).", "DD-RSH-CAM's share of exact exchange comes from the electronic permittivity in r²SCAN, and wasn't made self-consistent. Fitted to the screening in the random-phase approximation on r²SCAN's bands, its inverse range is 1.39 Å⁻¹.", "The search can still miss a lower structure. In 91 settled defects of a random sample, twelve further random starting structures at each charge that they held lowered the least energy at some Fermi level by over 0.1 eV in 11, in r²SCAN's first supercell. The median of those falls was 0.4 eV (17% of the gap), and the largest 1.9 eV. Counting unstable charges too, 27 of 424 states fell by over 0.1 eV. This record's values include no such further random structures.", "To scale any error here, 0.1 eV is 6.8% of this crystal's gap in HSE06. The tests and other runs of ours that the methods' notes cite mostly used earlier builds of the programs."], "on r²SCAN+rVV10": ["Aligned by the mean electrostatic potential, HSE06's valence-band top lies 0.29 eV below r²SCAN+rVV10's, and its conduction-band bottom 0.17 eV above r²SCAN+rVV10's, whose gap is 1.02 eV with the supercell's settings. Unless it is said below, a deep level stays put while those edges move, so its depth changes by that edge's shift.", "With r²SCAN+rVV10, VASP also relaxed the states that are stable or nearly so in a larger supercell, of 114 atoms whose images lie 13.8 Å apart, and corrected them likewise. That changed their energies by +0.02 eV at +2, −0.04 eV at +1 and −0.09 eV at 0. In that cell they and the perfect crystal were last relaxed with four k-points in place of one, which by itself changed their energies by up to 0.01 eV, except that a state with a trapped or a widely spread carrier kept one, and takes that change from a state without it. The results include those changes, while the structures and the relaxation that follows a capture are the first cell's. Any other charge takes the change of the nearest one that was repeated. Counting from the valence-band top, the first cell alone gave (+2/+1) at 1.17 eV; (+1/0) at 1.42 eV.", "At a charge of +1 and 0 the electron has a wide orbital made of the band's own states, so that electron's energy is counted from the conduction-band bottom, and moves with it from r²SCAN to HSE06.", "At a charge of +2, it has 6 S at 2.49 Å. At a charge of +1, with one unpaired electron, it has 6 S at 2.48 Å. At a charge of 0, it has 6 S at 2.47 Å.", "From its element at 0 K, whatever else that would form, it costs 1.93 eV less.", "The following capture's numbers are only for information, and aren't settled, since a carrier has a wide orbital, which so small a cell confines. At a charge of +1 the defect can capture a hole from the valence-band top, which frees 1.11 eV. The atoms then move, by 0.6 amu^½ Å in mass-weighted distance, and give 0.02 eV to phonons, so the emission peaks at 1.09 eV. They relax too little within the cell for the phonons' energy to be told from noise, but by a classical estimate the band is 0.08 eV wide at half its height at 300 K. As it came, that energy is 28 meV, for a Huang–Rhys factor of 0.8, which is only for information. Any error in HSE06's gap passes into these energies.", "The level (+1/0) is probably shallow, since nearly all of its depth is the correction for the cell's size.", "The chemical potentials rest on energies at 0 K in r²SCAN+rVV10, by our DFT code, of the elements, the host and any competing phases, each relaxed within its symmetry and searched for lower magnetic states in small cells. Those phases were picked from lists of known and predicted crystals by earlier calculations and learned potentials' estimates, so one may have been missed. Unmeasured cells that seem to be only the host with a little of the guest weren't counted.", "The potentials depend on a compound of which our lists have no measured structure. If it isn't really so stable, the defect would usually cost less."], "on HSE06": ["Our DFT code then relaxed the perfect cell and three of the defect's structures in HSE06, on the same lattice but without dispersion forces. The perfect cell's atoms moved by up to 0.02 Å, which gained 0.14 eV, and the defect's structures were given the same moves beforehand. The valence-band top and the gap of 1.35 eV are HSE06's by our DFT code for the crystal's own cell, whose atoms were relaxed likewise, but on a k-mesh and with its symmetry kept. That narrowed the gap by 0.13 eV.", "A carrier is widely spread in the hybrid. Such an electron's level is less sure.", "At each structure's end our DFT code searched for a lower electronic state, with the net spin free. The atoms were held in that search, so it can miss a state that is lower only once they have moved. At a charge of 0 the state that counts is that search's, with opposed moments and no net spin, and lies 0.08 eV below the state with no net spin from which the search began, which is part of its gain on relaxing.", "With r²SCAN+rVV10, VASP also relaxed the states that are stable or nearly so in a larger supercell, of 114 atoms whose images lie 13.8 Å apart, and corrected them likewise. That changed their energies by +0.02 eV at +2, −0.04 eV at +1 and −0.09 eV at 0. In that cell they and the perfect crystal were last relaxed with four k-points in place of one, which by itself changed their energies by up to 0.01 eV, except that a state with a trapped or a widely spread carrier kept one, and takes that change from a state without it. HSE06 wasn't run in that cell, and its energies at those charges are given the same changes. Any other charge takes the change of the nearest one that was repeated.", "As the Fermi level rises through the gap, the defect's charge goes from +2 to +1, then 0. (+2/+1) lies 0.97 eV above the valence-band top and 0.38 eV below the conduction-band bottom. (+1/0) lies 1.16 eV above the valence-band top and 0.18 eV below the conduction-band bottom. No negative state was found to be stable in the gap.", "Counting from the valence-band top, the study from r²SCAN+rVV10's energies, in HSE06's gap of 1.48 eV on r²SCAN's structure, has (+2/+1) at 1.11 eV; (+1/0) at 1.37 eV.", "At a charge of +2, it has 6 S at 2.49 Å. At a charge of +1, with one unpaired electron, it has 6 S at 2.49 Å. At a charge of 0, it has 6 S at 2.48 Å.", "The defect's own relaxation in HSE06 gained 0.01 eV at +2, 0.01 eV at +1 and 0.09 eV at 0. At a charge of +1 and 0 a carrier has a wide orbital, which in so small a cell gains up to 0.13 eV too much by exchange with itself, so it may be bound that much less.", "The following capture's numbers are only for information, and aren't settled, since a carrier has a wide orbital, which so small a cell confines. At a charge of +1 the defect can capture a hole from the valence-band top, which frees 0.97 eV. The atoms then move, by 0.6 amu^½ Å in mass-weighted distance, and give 0.02 eV to phonons, so the emission peaks at 0.95 eV. They relax too little within the cell for the phonons' energy to be told from noise, but by a classical estimate the band is 0.07 eV wide at half its height at 300 K. As it came, that energy is 37 meV, for a Huang–Rhys factor of 0.5, which is only for information. Any error in HSE06's gap passes into these energies.", "The charge +1 is stable by only 0.09 eV, which is within this method's error, so it may not be stable at all."], "on DD-RSH-CAM": ["Our DFT code then relaxed the perfect cell and three of the defect's structures in DD-RSH-CAM, on the same lattice but without dispersion forces. The perfect cell's atoms moved by up to 0.02 Å, which gained 0.14 eV, and the defect's structures were given the same moves beforehand. The valence-band top and the gap of 1.38 eV are DD-RSH-CAM's by our DFT code for the crystal's own cell, whose atoms were relaxed likewise, but on a k-mesh and with its symmetry kept. That narrowed the gap by 0.11 eV. DD-RSH-CAM's share of exact exchange falls from 100% at short range to 8% at long range, which is the inverse of the crystal's electronic permittivity, and is half way between at 0.3 Å. Where a band edge is made of d levels whose shell isn't full, DD-RSH-CAM's gap can be far too wide: by 1 to 3 eV in the monoxides from MnO to NiO (Liu et al., 2020, J. Phys.: Condens. Matter 32, 015502). In our tests it is 0.7 eV too wide in TiO₂, whose shell is empty, and in LiCoO₂, whose cobalt has no moment, it is 6.5 eV where HSE06 gives 4.2.", "A carrier is widely spread in the hybrid. Such an electron's level is less sure.", "At each structure's end our DFT code searched for a lower electronic state, with the net spin free. The atoms were held in that search, so it can miss a state that is lower only once they have moved. For the states that count it found none more than 0.03 eV lower.", "With r²SCAN+rVV10, VASP also relaxed the states that are stable or nearly so in a larger supercell, of 114 atoms whose images lie 13.8 Å apart, and corrected them likewise. That changed their energies by +0.02 eV at +2, −0.04 eV at +1 and −0.09 eV at 0. In that cell they and the perfect crystal were last relaxed with four k-points in place of one, which by itself changed their energies by up to 0.01 eV, except that a state with a trapped or a widely spread carrier kept one, and takes that change from a state without it. DD-RSH-CAM wasn't run in that cell, and its energies at those charges are given the same changes. Any other charge takes the change of the nearest one that was repeated.", "As the Fermi level rises through the gap, the defect's charge goes from +2 to +1, then 0. (+2/+1) lies 0.92 eV above the valence-band top and 0.46 eV below the conduction-band bottom. (+1/0) lies 1.19 eV above the valence-band top and 0.18 eV below the conduction-band bottom. No negative state was found to be stable in the gap.", "Counting from the valence-band top, the study from r²SCAN+rVV10's energies, in HSE06's gap of 1.5 eV, has (+2/+1) at 1.11 eV; (+1/0) at 1.37 eV. That puts (+2/+1) 0.37 eV and (+1/0) 0.11 eV below HSE06's conduction-band bottom.", "At a charge of +2, it has 6 S at 2.49 Å. At a charge of +1, with one unpaired electron, it has 6 S at 2.49 Å. At a charge of 0, it has 6 S at 2.48 Å.", "The defect's own relaxation in DD-RSH-CAM gained 0.01 eV at +2, 0.01 eV at +1 and 0.01 eV at 0. At a charge of +1 and 0 a carrier has a wide orbital, which in so small a cell gains up to 0.16 eV too much by exchange with itself, so it may be bound that much less.", "The following capture's numbers are only for information, and aren't settled, since a carrier has a wide orbital, which so small a cell confines. At a charge of +1 the defect can capture a hole from the valence-band top, which frees 0.92 eV. The atoms then move, by 0.6 amu^½ Å in mass-weighted distance, and give 0.02 eV to phonons, so the emission peaks at 0.90 eV. They relax too little within the cell for the phonons' energy to be told from noise, but by a classical estimate the band is 0.07 eV wide at half its height at 300 K. As it came, that energy is 37 meV, for a Huang–Rhys factor of 0.5, which is only for information. Any error in DD-RSH-CAM's gap passes into these energies."]}, "run_times": ["HSE06 single point, with a search for lower states, in our DFT code (54 atoms): 177 s on 8 vCPUs (AMD EPYC).", "HSE06 relaxation, with a search for lower states, in our DFT code (54 atoms): 97 s on 8 vCPUs (AMD EPYC).", "HSE06 band edges of the host in our DFT code (6 atoms): 6 s on 16 vCPUs (AMD EPYC).", "HSE06 relaxation of the host's own cell in our DFT code (6 atoms): 13 s on 8 vCPUs (AMD EPYC).", "HSE06 band edges of the host in our DFT code (6 atoms): 16 s on 8 vCPUs (Intel Xeon).", "HSE06 relaxation, with a search for lower states, in our DFT code, 3 runs (55 atoms): 13 to 44 s each on one H200.", "DD-RSH-CAM single point, with a search for lower states, in our DFT code (54 atoms): 197 s on 8 vCPUs (AMD EPYC).", "DD-RSH-CAM relaxation, with a search for lower states, in our DFT code (54 atoms): 165 s on 8 vCPUs (AMD EPYC).", "DD-RSH-CAM band edges of the host in our DFT code (6 atoms): 6 s on 16 vCPUs (AMD EPYC).", "DD-RSH-CAM relaxation of the host's own cell in our DFT code (6 atoms): 11 s on 8 vCPUs (AMD EPYC).", "DD-RSH-CAM band edges of the host in our DFT code (6 atoms): 17 s on 8 vCPUs (Intel Xeon).", "DD-RSH-CAM relaxation, with a search for lower states, in our DFT code, 3 runs (55 atoms): 20 to 49 s each on one H200.", "HSE06 single point, with a search for lower states, in our DFT code (55 atoms): 9 s on one H200.", "DD-RSH-CAM single point, with a search for lower states, in our DFT code (55 atoms): 10 s on one H200.", "HSE06 single point of a reference in our DFT code (2 atoms): 17 s on 8 vCPUs (AMD EPYC).", "r²SCAN+rVV10 single point, with a search for lower states, in our DFT code, 4 runs (54 to 55 atoms): 60 to 176 s each on 8 vCPUs (AMD EPYC, Intel Xeon).", "r²SCAN+rVV10 single point of a reference in our DFT code (2 atoms): 5 s on 8 vCPUs (Intel Xeon)."]}